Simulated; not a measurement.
{"series": "The ions of MHCl4, in the gas", "what_changes": "the central atom, M", "about": "These values are gathered from the members' own records, and the series may have further members that aren't given here. A pair of members is compared in the methods that have both. The methods disagree on it if two put it in opposite orders, each by more than any stated margin, and it's otherwise too close to tell if one is within that margin. Signs are counted likewise. A percentage is null where the mean size is within the margin. Agreement between methods doesn't show that they're right.", "quantities": [{"quantity": "the vertical ionisation energy, in eV", "methods_and_checks": ["Single points in PySCF, in a triple-zeta basis with diffuse functions (quadruple zeta for CCSD(T)), on ωB97X-D3(BJ) structures, with a shared spin–orbit shift and, unless the value is vertical, zero-point energy. A member may never have been made. The check that follows covers only the members that are marked as within it. On 24 measured vertical ionisation energies of transition metals' compounds (d⁰ and d¹⁰ halides and oxides, metallocenes and two carbonyls), ωB97M-V is off by a mean of 0.22 eV (2.3%), which passes the limit of 5% that was set beforehand, as do its trends."], "members": [{"member": "TaHCl4", "ωB97M-V": 10.85, "PBE0-D3(BJ)": 10.54, "r²SCAN-D4": 10.33, "B2GP-PLYP-D3(BJ)": 10.67, "CCSD(T)": 10.81}, {"member": "MoHCl4", "ωB97M-V": 9.04, "PBE0-D3(BJ)": 8.83, "r²SCAN-D4": 8.53, "B2GP-PLYP-D3(BJ)": 8.51, "CCSD(T)": 8.73}, {"member": "WHCl4", "ωB97M-V": 8.55, "PBE0-D3(BJ)": 8.34, "r²SCAN-D4": 8.11, "B2GP-PLYP-D3(BJ)": 8.16, "CCSD(T)": 8.31}], "agreement": {"margin": 0.05, "all methods": {"on_each_member's_sign": {"agree": 3, "disagree": 0}, "on_each_pair's_order": {"agree": 3, "disagree": 0}}, "PBE0-D3(BJ) against ωB97M-V": {"on_each_member's_sign": {"agree": 3, "disagree": 0}, "on_each_pair's_order": {"agree": 3, "disagree": 0}, "mean_difference": -0.243, "mean_absolute_difference_as_percent_of_the_mean_size": 2.6, "mean_absolute_difference_in_changes_between_members_as_percent_of_their_mean_size": 4.3}, "r²SCAN-D4 against ωB97M-V": {"on_each_member's_sign": {"agree": 3, "disagree": 0}, "on_each_pair's_order": {"agree": 3, "disagree": 0}, "mean_difference": -0.49, "mean_absolute_difference_as_percent_of_the_mean_size": 5.2, "mean_absolute_difference_in_changes_between_members_as_percent_of_their_mean_size": 3.5}, "B2GP-PLYP-D3(BJ) against ωB97M-V": {"on_each_member's_sign": {"agree": 3, "disagree": 0}, "on_each_pair's_order": {"agree": 3, "disagree": 0}, "mean_difference": -0.367, "mean_absolute_difference_as_percent_of_the_mean_size": 3.9, "mean_absolute_difference_in_changes_between_members_as_percent_of_their_mean_size": 15.2}, "CCSD(T) against ωB97M-V": {"on_each_member's_sign": {"agree": 3, "disagree": 0}, "on_each_pair's_order": {"agree": 3, "disagree": 0}, "mean_difference": -0.197, "mean_absolute_difference_as_percent_of_the_mean_size": 2.1, "mean_absolute_difference_in_changes_between_members_as_percent_of_their_mean_size": 11.7}}}, {"quantity": "the adiabatic ionisation energy, in eV", "methods_and_checks": ["Single points in PySCF, in a triple-zeta basis with diffuse functions (quadruple zeta for CCSD(T)), on ωB97X-D3(BJ) structures, with a shared spin–orbit shift and, unless the value is vertical, zero-point energy. A member may never have been made. Each ion has the lowest form that any start reached. Other isomers weren't searched for, and may lie lower. The check that follows covers only the members that are marked as within it. On 23 measured adiabatic ionisation energies of transition metals' compounds (small oxides, carbonyls, Cp compounds and three monofluorides), ωB97M-V is off by a mean of 0.22 eV (2.9%), which passes the limit of 5% that was set beforehand, as do its trends."], "members": [{"member": "TaHCl4", "ωB97M-V": 9.68, "PBE0-D3(BJ)": 9.44, "r²SCAN-D4": 9.35, "B2GP-PLYP-D3(BJ)": 9.46, "CCSD(T)": 9.62}, {"member": "MoHCl4", "note": "MoHCl4⁺ has 1 stretched or broken Mo–H bond (2.94 Å) and 1 new Cl–H contact at a bonding distance (1.29 Å). So this value isn't comparable with an intact ion's.", "ωB97M-V": 8.07, "PBE0-D3(BJ)": 8.14, "r²SCAN-D4": 8.28, "B2GP-PLYP-D3(BJ)": 8.22, "CCSD(T)": 8.23}, {"member": "WHCl4", "ωB97M-V": 8.32, "PBE0-D3(BJ)": 8.11, "r²SCAN-D4": 7.94, "B2GP-PLYP-D3(BJ)": 8.0, "CCSD(T)": 8.16}], "agreement": {"margin": 0.05, "all methods": {"on_each_member's_sign": {"agree": 3, "disagree": 0}, "on_each_pair's_order": {"agree": 2, "disagree": 1}}, "PBE0-D3(BJ) against ωB97M-V": {"on_each_member's_sign": {"agree": 3, "disagree": 0}, "on_each_pair's_order": {"agree": 2, "disagree": 0, "too_close_to_tell": 1}, "mean_difference": -0.127, "mean_absolute_difference_as_percent_of_the_mean_size": 2.0, "mean_absolute_difference_in_changes_between_members_as_percent_of_their_mean_size": 19.3}, "r²SCAN-D4 against ωB97M-V": {"on_each_member's_sign": {"agree": 3, "disagree": 0}, "on_each_pair's_order": {"agree": 2, "disagree": 1}, "mean_difference": -0.167, "mean_absolute_difference_as_percent_of_the_mean_size": 3.5, "mean_absolute_difference_in_changes_between_members_as_percent_of_their_mean_size": 36.6}, "B2GP-PLYP-D3(BJ) against ωB97M-V": {"on_each_member's_sign": {"agree": 3, "disagree": 0}, "on_each_pair's_order": {"agree": 2, "disagree": 1}, "mean_difference": -0.13, "mean_absolute_difference_as_percent_of_the_mean_size": 2.6, "mean_absolute_difference_in_changes_between_members_as_percent_of_their_mean_size": 29.2}, "CCSD(T) against ωB97M-V": {"on_each_member's_sign": {"agree": 3, "disagree": 0}, "on_each_pair's_order": {"agree": 2, "disagree": 1}, "mean_difference": -0.02, "mean_absolute_difference_as_percent_of_the_mean_size": 1.5, "mean_absolute_difference_in_changes_between_members_as_percent_of_their_mean_size": 19.9}}}, {"quantity": "the adiabatic electron affinity, in eV", "methods_and_checks": ["Single points in PySCF, in a triple-zeta basis with diffuse functions (quadruple zeta for CCSD(T)), on ωB97X-D3(BJ) structures, with a shared spin–orbit shift and, unless the value is vertical, zero-point energy. A member may never have been made. Each ion has the lowest form that any start reached. Other isomers weren't searched for, and may lie lower. The check that follows covers only the members that are marked as within it. On 36 measured adiabatic electron affinities of transition metals' compounds (mostly oxides and carbonyls, with only two halides), ωB97M-V is off by a mean of 0.20 eV (9.8%), which passes the limit of 12% that was set beforehand, as do its trends."], "members": [{"member": "TaHCl4", "ωB97M-V": 2.31, "PBE0-D3(BJ)": 2.09, "r²SCAN-D4": 1.97, "B2GP-PLYP-D3(BJ)": 2.07, "CCSD(T)": 2.18}, {"member": "MoHCl4", "ωB97M-V": 3.69, "PBE0-D3(BJ)": 3.44, "r²SCAN-D4": 3.29, "B2GP-PLYP-D3(BJ)": 3.39, "CCSD(T)": 3.55}, {"member": "WHCl4", "ωB97M-V": 3.24, "PBE0-D3(BJ)": 3.01, "r²SCAN-D4": 2.91, "B2GP-PLYP-D3(BJ)": 3.0, "CCSD(T)": 3.15}], "agreement": {"margin": 0.05, "all methods": {"on_each_member's_sign": {"agree": 3, "disagree": 0}, "on_each_pair's_order": {"agree": 3, "disagree": 0}}, "PBE0-D3(BJ) against ωB97M-V": {"on_each_member's_sign": {"agree": 3, "disagree": 0}, "on_each_pair's_order": {"agree": 3, "disagree": 0}, "mean_difference": -0.233, "mean_absolute_difference_as_percent_of_the_mean_size": 7.6, "mean_absolute_difference_in_changes_between_members_as_percent_of_their_mean_size": 2.2}, "r²SCAN-D4 against ωB97M-V": {"on_each_member's_sign": {"agree": 3, "disagree": 0}, "on_each_pair's_order": {"agree": 3, "disagree": 0}, "mean_difference": -0.357, "mean_absolute_difference_as_percent_of_the_mean_size": 11.6, "mean_absolute_difference_in_changes_between_members_as_percent_of_their_mean_size": 5.1}, "B2GP-PLYP-D3(BJ) against ωB97M-V": {"on_each_member's_sign": {"agree": 3, "disagree": 0}, "on_each_pair's_order": {"agree": 3, "disagree": 0}, "mean_difference": -0.26, "mean_absolute_difference_as_percent_of_the_mean_size": 8.4, "mean_absolute_difference_in_changes_between_members_as_percent_of_their_mean_size": 4.3}, "CCSD(T) against ωB97M-V": {"on_each_member's_sign": {"agree": 3, "disagree": 0}, "on_each_pair's_order": {"agree": 3, "disagree": 0}, "mean_difference": -0.12, "mean_absolute_difference_as_percent_of_the_mean_size": 3.9, "mean_absolute_difference_in_changes_between_members_as_percent_of_their_mean_size": 3.6}}}, {"quantity": "the peak of the total cross section for ionisation by electrons, in Å²", "methods_and_checks": ["The binary-encounter-Bethe (BEB) model, on PySCF's Hartree–Fock orbitals with its threshold moved to DFT's ionisation energy, or on G₀W₀'s levels from ωB97X-D3(BJ). Both have core potentials beyond Ne. On 1 measured peak cross section of a transition metal's compound, BEB on Hartree–Fock's levels is off by 0.30 Å² (2.0%), but that is too few to judge."], "members": [{"member": "TaHCl4", "BEB on Hartree–Fock's levels": 15.8, "BEB on G₀W₀'s levels": 18.2}, {"member": "MoHCl4", "BEB on Hartree–Fock's levels": 16.1, "BEB on G₀W₀'s levels": 18.9}, {"member": "WHCl4", "BEB on Hartree–Fock's levels": 16.3, "BEB on G₀W₀'s levels": 19.1}], "agreement": {"BEB on G₀W₀'s levels against BEB on Hartree–Fock's levels": {"on_each_member's_sign": {"agree": 3, "disagree": 0}, "on_each_pair's_order": {"agree": 3, "disagree": 0}, "mean_difference": 2.67, "mean_absolute_difference_as_percent_of_the_mean_size": 16.6, "mean_absolute_difference_in_changes_between_members_as_percent_of_their_mean_size": 80.0}}}, {"quantity": "the mean static electronic polarisability, in Å³", "methods_and_checks": ["ωB97M-V without its VV10 term, in PySCF, with all electrons in x2c-TZVPPall and diffuse functions. The polarisability is the electronic part alone, from the dipole in small static fields. The check that follows covers only the members that are marked as within it. On 16 measured polarisabilities (of hydrides, halides, three metallocenes and OsO4), ωB97M-V is off by a mean of 0.31 Å³ (3.6%), which passes the limit of 6% that was set beforehand, as do its trends."], "members": [{"member": "TaHCl4", "ωB97M-V": 15.1}, {"member": "MoHCl4", "ωB97M-V": 16.2}, {"member": "WHCl4", "ωB97M-V": 15.7}]}]}